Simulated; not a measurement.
{"series": "Knocking Si, kicked with any ligands of its own, off Si(111), with one H on each top Si atom, along the normal, after a modification (1 in the cell, or 0.9 per nm²)", "what_changes": "the modifier, and with it the site", "about": "These values are gathered from the members' own records, and the series may have further members that aren't given here. A pair of members is compared in the methods that have both. The methods disagree on it if two put it in opposite orders, each by more than any stated margin, and it's otherwise too close to tell if one is within that margin. Signs are counted likewise. A percentage is null where the mean size is within the margin. Agreement between methods doesn't show that they're right.", "quantities": [{"quantity": "the least kick that takes it off, in eV", "methods_and_checks": ["Molecular dynamics in r²SCAN in VASP, on few k-points, with each threshold found to within 3%. Where surfaces are compared, each has one site, chosen for its few bonds to the host, and beside a foreign atom if any is. It needn't be the easiest site. A group's atoms all get the same velocity, and the threshold for a recoil of just one of them could be quite different. A sample was searched again in other functionals. Three thresholds in r²SCAN were checked against electron-beam damage. A threshold's largest part is the energy to free an atom, which was checked by 24 elements' cohesive energies, without zero-point or spin–orbit terms. In r²SCAN those are a mean of 0.36 eV (6%) off, and the differences between elements 0.51 eV (25%), of which 94% have the right sign. The three thresholds meet the marks that were set beforehand, but those differences miss theirs, of 20%, so a comparison between elemental solids is rough."], "members": [{"member": "H replaced by Br: SiBr from atom 57, with 3 bonds to Si", "note": "A weaker kick tears the group apart, so this doesn't show how strongly its leading atom is held. Its own record lists doubts.", "r²SCAN": 18.3}, {"member": "H replaced by Cl: SiCl from atom 56, with 3 bonds to Si", "r²SCAN": 9.27}, {"member": "H replaced by F: SiF from atom 58, with 3 bonds to Si", "r²SCAN": 7.7}, {"member": "H replaced by I: SiI from atom 61, with 3 bonds to Si", "note": "A weaker kick tears the group apart, so this doesn't show how strongly its leading atom is held. Its own record lists doubts.", "r²SCAN": 30.0}, {"member": "added HCl: SiCl from atom 59, with 3 bonds to Si", "r²SCAN": 9.21}, {"member": "added HF: SiF from atom 48, with 3 bonds to Si", "r²SCAN": 8.79}]}, {"quantity": "the frozen removal energy, in eV", "methods_and_checks": ["In VASP, on few k-points. The energy to take the kicked atoms far away with every atom frozen, theirs and the slab's, as single points on the r²SCAN structure. The slab and the free atoms are each neutral, and each the lowest that a few starting spins led to. The other methods start from r²SCAN's electronic states, and only rVV10 has long-range dispersion. Nothing relaxes, so it's more than a desorption energy. It can't be measured."], "members": [{"member": "H replaced by Br: SiBr from atom 57, with 3 bonds to Si", "note": "Its own record lists doubts.", "r²SCAN": 6.31, "r²SCAN+rVV10": 6.57, "PBEsol": 6.15, "RPBE": 5.34, "HSE06": 6.43}, {"member": "H replaced by Cl: SiCl from atom 56, with 3 bonds to Si", "r²SCAN": 6.3, "r²SCAN+rVV10": 6.54, "PBEsol": 6.13, "RPBE": 5.36, "HSE06": 6.43}, {"member": "H replaced by F: SiF from atom 58, with 3 bonds to Si", "r²SCAN": 6.29, "r²SCAN+rVV10": 6.46, "PBEsol": 6.1, "RPBE": 5.39, "HSE06": 6.41}, {"member": "H replaced by I: SiI from atom 61, with 3 bonds to Si", "note": "Its own record lists doubts.", "r²SCAN": 6.33, "r²SCAN+rVV10": 6.62, "PBEsol": 6.18, "RPBE": 5.32, "HSE06": 6.45}, {"member": "added HCl: SiCl from atom 59, with 3 bonds to Si", "r²SCAN": 6.3, "r²SCAN+rVV10": 6.54, "PBEsol": 6.13, "RPBE": 5.34, "HSE06": 6.42}, {"member": "added HF: SiF from atom 48, with 3 bonds to Si", "r²SCAN": 6.59, "r²SCAN+rVV10": 6.74, "PBEsol": 6.4, "RPBE": 5.67, "HSE06": 6.72}], "agreement": {"margin": 0.1, "all methods": {"on_each_member's_sign": {"agree": 6, "disagree": 0}, "on_each_pair's_order": {"agree": 5, "disagree": 0, "too_close_to_tell": 10}}, "r²SCAN+rVV10 against r²SCAN": {"on_each_member's_sign": {"agree": 6, "disagree": 0}, "on_each_pair's_order": {"agree": 5, "disagree": 0, "too_close_to_tell": 10}, "mean_difference": 0.225, "mean_absolute_difference_as_percent_of_the_mean_size": 3.5, "mean_absolute_difference_in_changes_between_members_as_percent_of_their_mean_size": 60.6}, "PBEsol against r²SCAN": {"on_each_member's_sign": {"agree": 6, "disagree": 0}, "on_each_pair's_order": {"agree": 5, "disagree": 0, "too_close_to_tell": 10}, "mean_difference": -0.172, "mean_absolute_difference_as_percent_of_the_mean_size": 2.7, "mean_absolute_difference_in_changes_between_members_as_percent_of_their_mean_size": 18.1}, "RPBE against r²SCAN": {"on_each_member's_sign": {"agree": 6, "disagree": 0}, "on_each_pair's_order": {"agree": 5, "disagree": 0, "too_close_to_tell": 10}, "mean_difference": -0.95, "mean_absolute_difference_as_percent_of_the_mean_size": 15.0, "mean_absolute_difference_in_changes_between_members_as_percent_of_their_mean_size": 45.0}, "HSE06 against r²SCAN": {"on_each_member's_sign": {"agree": 6, "disagree": 0}, "on_each_pair's_order": {"agree": 5, "disagree": 0, "too_close_to_tell": 10}, "mean_difference": 0.123, "mean_absolute_difference_as_percent_of_the_mean_size": 1.9, "mean_absolute_difference_in_changes_between_members_as_percent_of_their_mean_size": 5.0}}}]}